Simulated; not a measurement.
{"series": "SiH4* + Cl* → SiH3* + HCl* on CoSi₂(111)", "what_changes": "the layer that covers the face", "about": "These values are gathered from the members' own records, and the series may have further members that aren't given here. A pair of members is compared in the methods that have both. The methods disagree on it if two put it in opposite orders, each by more than any stated margin, and it's otherwise too close to tell if one is within that margin. Signs are counted likewise. A percentage is null where the mean size is within the margin. Agreement between methods doesn't show that they're right.", "quantities": [{"quantity": "the top above the reactants, in eV", "methods_and_checks": ["Plane-wave PAW DFT. rev-vdW-DF2 made the structures and vibrations, from starts that learned potentials proposed, and r²SCAN+rVV10, optB88-vdW and RPBE are single points on those structures. optB88-vdW is close kin to rev-vdW-DF2, so their agreement shows little. RPBE has no dispersion, so it binds large fragments too weakly, to the slab and to each other. A star marks what is adsorbed. Energies are electronic, with no zero-point energy unless they say so. PET-MAD ran with D3 dispersion. A covered cell keeps its whole layer, and no barrier to getting through that is counted. Against 15 barriers of small molecules on Ru, Rh, Ir and NiAl, derived from measurements (three are those of functionals that match molecular beams, one of them RPBE), the mean absolute error was 0.41 eV (46% of the mean size) in rev-vdW-DF2, 0.50 (55%) in r²SCAN+rVV10, 0.35 (39%) in optB88-vdW and 0.16 (18%) in RPBE. On average rev-vdW-DF2 put the 7 from the gas 0.56 eV (77%) too low, the 5 splittings on the surface 0.29 eV (31%) too low and the 3 recombinations 0.28 eV (22%) too high. In rev-vdW-DF2, 29 differences between them of over 0.2 eV (0.87 on average) were 58% off, and 86% had the right sign. So rev-vdW-DF2 missed our pass mark (0.2 eV and 25%, with differences under 50% off and 85% right in sign). RPBE met it. Trends between faces are barely tested. No measured case had a halogen, a precursor or a large ligand, or was on Mo or a silicide. That check is of clean faces. Among spectators only two values were checked, water's binding among O on Ru and CO's barrier to burning among O on Rh (with 0.44 of a layer, against the measured 0.5), and the mean absolute error was 0.18 eV (20% of the mean size) in rev-vdW-DF2, 0.33 (37%) in r²SCAN+rVV10, 0.18 (21%) in optB88-vdW and 0.27 (30%) in RPBE. These are too few for a pass."], "members": [{"member": "none", "note": "On the lowest proposed path DFT couldn't converge this step's saddle, so the barrier is only an estimate, which may be too high or too low.", "rev-vdW-DF2": 0.48, "r²SCAN+rVV10": 0.5, "optB88-vdW": 0.52, "RPBE": 0.48}, {"member": "Cl*, 11 in the cell, or 9.9 a nm²", "note": "Its own record lists doubts. ", "rev-vdW-DF2": 2.71, "r²SCAN+rVV10": 3.33, "optB88-vdW": 2.66, "RPBE": 3.36}], "agreement": {"margin": 0.05, "all methods but RPBE": {"on_each_member's_sign": {"agree": 2, "disagree": 0}, "on_each_pair's_order": {"agree": 1, "disagree": 0}}, "all methods": {"on_each_member's_sign": {"agree": 2, "disagree": 0}, "on_each_pair's_order": {"agree": 1, "disagree": 0}}, "r²SCAN+rVV10 against rev-vdW-DF2": {"on_each_member's_sign": {"agree": 2, "disagree": 0}, "on_each_pair's_order": {"agree": 1, "disagree": 0}, "mean_difference": 0.32, "mean_absolute_difference_as_percent_of_the_mean_size": 20.1, "mean_absolute_difference_in_changes_between_members_as_percent_of_their_mean_size": 26.9}, "optB88-vdW against rev-vdW-DF2": {"on_each_member's_sign": {"agree": 2, "disagree": 0}, "on_each_pair's_order": {"agree": 1, "disagree": 0}, "mean_difference": -0.005, "mean_absolute_difference_as_percent_of_the_mean_size": 2.8, "mean_absolute_difference_in_changes_between_members_as_percent_of_their_mean_size": 4.0}, "RPBE against rev-vdW-DF2": {"on_each_member's_sign": {"agree": 2, "disagree": 0}, "on_each_pair's_order": {"agree": 1, "disagree": 0}, "mean_difference": 0.325, "mean_absolute_difference_as_percent_of_the_mean_size": 20.4, "mean_absolute_difference_in_changes_between_members_as_percent_of_their_mean_size": 29.1}}}]}